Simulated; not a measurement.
{"formula": "(NO2)SbF6", "space_group": "Cmmm", "property": "band gap", "method": {"name": "HSE06, without phonons or spin–orbit coupling, but for the values that name the coupling", "program": "dft", "known_error": "In our tests on crystals of molecules or rare-gas atoms, HSE06's gap was 2 to 4.6 eV narrower than our G₀W₀'s and 3.8 narrower than one measured band gap, though 0.3 above one edge of absorption."}, "notes": ["The change that spin–orbit coupling makes to the gap is from HSE06 made self-consistent with it.", "Coordinates of k are in the reciprocal axes of the conventional cell."], "structure": {"cell": {"a": 6.795, "b": 6.857, "c": 5.547}, "sites": [["Sb", "2a", 0, 0, 0], ["N", "2c", 0.5, 0, 0.5], ["O", "4j", 0, 0.3375, 0.5], ["F", "4i", 0, 0.2749, 0], ["F", "8o", 0.1938, 0, 0.2462]], "relaxed_in": "r²SCAN+rVV10", "starting_structure": "a calculated one from the Materials Project"}, "values": {"band_gap_eV": 6.08, "gap_type": "indirect", "valence_top_at": "zone-boundary point k = (0.5, 0.5, 0)", "conduction_bottom_at": "zone-boundary point k = (0, 1, 0.5)", "least_direct_gap_eV": 6.16, "least_direct_gap_at": "zone-boundary point k = (0, 1, 0)", "band_gap_with_spin_orbit_eV": 6.08, "least_direct_gap_with_spin_orbit_eV": 6.16}, "ground_state": {"method": "r²SCAN+rVV10", "program": "dft", "energy_above_hull_meV_per_atom": 0, "band_gap_eV": 4.3, "band_gap_with_spin_orbit_eV": 4.29, "magnetic_order": "none"}, "run_times": {"this_property": ["HSE06 single point with band energies (10 atoms, 48 k-points, bands at 5 k-points): 11 s on 16 vCPUs (AMD EPYC).", "HSE06 single point (10 atoms, 32 k-points): 7 s on 16 vCPUs (AMD EPYC).", "HSE06+SOC single point (10 atoms, 32 k-points): 21 s on 16 vCPUs (AMD EPYC).", "Together these used 10 vCPU-minutes."]}}